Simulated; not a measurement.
{"step": "Al(dmap)(CH3)2* → Al(CH3)2* + dmap*", "abbreviations": {"dmap": "1-dimethylamino-2-propoxide, C5H12NO"}, "face": "Cu(111)", "about": "Part of a network of reactions for the thermal atomic layer deposition of Cu on itself. The slab was cut from the crystal at rev-vdW-DF2's lattice (a = 3.608 Å), and is 6.2 Å thick, with its lowest 50% of atoms held. In rev-vdW-DF2's tests of this slab with Cl, CO and an adatom, a finer k-mesh than the energies' moved an energy of adsorption by up to 0.02 eV (1.4%), a wider cell (where the site was the same) by 0.03 eV (2.2%), and more held layers by 0.04 eV (3.0%), where the percentages are of those energies' mean size.", "method": "Plane-wave PAW DFT in our DFT code. rev-vdW-DF2 made the structures and vibrations, from starts that learned potentials proposed, and r²SCAN+rVV10, optB88-vdW and RPBE are single points on those structures. optB88-vdW is close kin to rev-vdW-DF2, so their agreement shows little, and RPBE has no dispersion, so it binds large fragments too weakly. A star marks what is adsorbed. Each fragment is alone in its cell on a clean face, where a film that grows is crowded and rough. Energies are electronic, with no zero-point energy unless they say so. The slab is Cu100, with its lowest 50 atoms held, in a cell of 1.41 nm² by 25 Å, with a dipole correction. Its k-mesh is 2×2 shifted for structures and 3×3 shifted for energies, which are extrapolated from a Gaussian smearing of 0.2 eV. Each energy had a search for lower electronic states. rev-vdW-DF2's also tested for a magnet, and the other methods have spin only where it found one. Wavenumbers are with the slab held still, so by the reduced mass the stretch of a bond to one of its atoms is too low, by up to about half where that atom is much the lighter. Reactants and products are each at their lowest found, and apart, from runs that aren't among those timed here. Free molecules and solids were relaxed in rev-vdW-DF2 too, in cells and meshes of their own, and each method has one cutoff for them and the slab. Atoms count as bonded within 1.22 times the sum of their covalent radii plus 0.1 Å, and hollows of different stacking aren't told apart.", "search": "The learned potential PET-MAD began 32 scans, and refined the lowest. Another learned potential climbed from 32 copies of the lowest tops. DFT tried 2 of the lowest paths, and a lower one may exist. Moves between sites and conformers are taken to be faster than the step. One calculator jumped between all these structures, which is the likely cause of any warning on its trajectory's energy.", "known_errors": ["Against 15 barriers of small molecules on Ru, Rh, Ir and NiAl, derived from measurements (three are those of functionals that match molecular beams, one of them RPBE), the mean absolute error was 0.41 eV (46% of the mean size) in rev-vdW-DF2, 0.50 (55%) in r²SCAN+rVV10, 0.35 (39%) in optB88-vdW and 0.16 (18%) in RPBE. On average rev-vdW-DF2 put the 7 from the gas 0.56 eV (77%) too low, the 5 splittings on the surface 0.29 eV (31%) too low and the 3 recombinations 0.28 eV (22%) too high. In rev-vdW-DF2, 29 differences between them of over 0.2 eV (0.87 on average) were 58% off, and 86% had the right sign. So rev-vdW-DF2 missed our pass mark (0.2 eV and 25%, with differences under 50% off and 85% right in sign). RPBE met it. Trends between faces are barely tested. No measured case had a halogen, a precursor or a large ligand, or was on Mo or a silicide.", "In all 26 whole reactions that were checked against tabulated enthalpies (of metal halides, carbonyls and RuO₄), all four methods put the way from the gaseous precursor to the film too far uphill, by a mean 1.6 to 1.9 eV a molecule (47% to 57% of the mean size). Their spread doesn't show this error, and how it's shared among the steps is unknown.", "A random 162 steps were searched again on PET-MAD alone, about three times as hard and from another seed. In rev-vdW-DF2 its top was over 0.1 eV lower (about 14% of a typical barrier) in 24, and that much higher in 11. Only 10 of the lower ones were converged saddles that lead to the products, and those were at most 0.5 eV lower.", "As a test of the program alone, VASP made r²SCAN+rVV10 single points on the same structures for 1099 steps of smaller fragments without spin. Its barriers differed from our DFT code's by a mean 0.004 eV (0.6% of their mean size), and by at most 0.03."], "outcome": "The top is a saddle that was converged on DFT's forces, with a negative curvature along its mode. DFT relaxations from its two sides gave the structures before and after it. Those could stop at 0.05 eV/Å, so either may be a shelf and no true minimum. It's the highest point of a path of several stages, not all of which DFT followed.", "top_above_the_reactants_eV": {"rev-vdW-DF2": 1.08, "r²SCAN+rVV10": 0.91, "optB88-vdW": 1.15, "RPBE": 1.56, "range": "0.65 eV, 55% of their mean size (0.24 eV without RPBE)"}, "top_above_the_free_molecule_eV": {"rev-vdW-DF2": 0.13, "r²SCAN+rVV10": -0.33, "optB88-vdW": 0.02, "RPBE": 2.02, "range": "2.35 eV, 376% of their mean size (0.46 eV without RPBE)", "signs": "differ"}, "reaction_energy_eV": {"rev-vdW-DF2": 0.83, "r²SCAN+rVV10": 0.6, "optB88-vdW": 0.93, "RPBE": 1.22, "range": "0.62 eV, 69% of their mean size (0.33 eV without RPBE)", "signs": "agree"}, "rates": {"about": "By transition-state theory, at kT/h over the highest in free energy of the top and the two sides, with no tunnelling, diffusion or count of equivalent paths. Where two fragments meet, a constant is per site, and is to be multiplied by both coverages. The adsorbate's atoms vibrate harmonically on a rigid slab, with imaginary modes and those under 50 cm⁻¹ raised to that, which understates the entropy of what is loosely bound.", "°C": [200, 300, 400], "forward": {"rev-vdW-DF2_zero_point_change_to_the_top_eV": -0.05, "rev-vdW-DF2_prefactor_over_the_top_at_300_°C_per_s": "6.7e+12", "log10_rate_constant_per_s": {"rev-vdW-DF2": [1.8, 3.8, 5.1], "r²SCAN+rVV10": [3.6, 5.2, 6.4], "optB88-vdW": [1.0, 3.1, 4.6], "RPBE": [-3.3, -0.4, 1.6], "range": [6.9, 5.6, 4.8], "range_without_RPBE": [2.6, 2.1, 1.8]}}, "backward": {"rev-vdW-DF2_zero_point_change_to_the_top_eV": 0.0, "rev-vdW-DF2_prefactor_over_the_top_at_300_°C_per_s": "3.5e+11", "log10_rate_constant_per_s": {"rev-vdW-DF2": [8.9, 9.3, 9.7], "r²SCAN+rVV10": [8.2, 8.8, 9.2], "optB88-vdW": [9.2, 9.6, 9.9], "RPBE": [7.9, 8.5, 9.0], "range": [1.3, 1.1, 0.9], "range_without_RPBE": [1.0, 0.8, 0.7]}}, "from_the_gas": {"about": "Of an ideal gas that is trapped at every collision, and then either leaves or takes this step, on 15 sites a nm².", "collisions_per_site_and_s_at_10_Pa": [6400.0, 5800.0, 5400.0], "log10_chance_per_collision": {"rev-vdW-DF2": [-6.5, -6.2, -5.9], "r²SCAN+rVV10": [-1.6, -2.1, -2.4], "optB88-vdW": [-5.4, -5.2, -5.1], "RPBE": [-26.7, -22.8, -20.1], "range": [25.1, 20.7, 17.7], "range_without_RPBE": [4.9, 4.1, 3.5]}}}, "in_rev-vdW-DF2": {"apart": {"Al(dmap)(CH3)2*": "O to 1 Cu", "Al(CH3)2*": "Al to 3 Cu", "dmap*": "O to 3 Cu; N to 1 Cu"}, "along_the_path": {"before": {"eV_against_the_top_on_the_structures_mesh": -0.78, "parting_Al1–O16_Å": 1.84, "bonded": "Al to 3 Cu; N to 1 Cu"}, "top": {"eV_against_the_top_on_the_structures_mesh": 0.0, "parting_Al1–O16_Å": 2.96, "bonded": "Al to 3 Cu; O to 3 Cu; N to 1 Cu"}, "after": {"eV_against_the_top_on_the_structures_mesh": -0.26, "parting_Al1–O16_Å": 5.31, "bonded": "Al to 3 Cu; O to 3 Cu; N to 1 Cu"}}, "at_the_top": {"bonds_to_the_slab_Å": {"Al1–Cu(s)": [2.54, 2.56, 2.77], "O16–Cu(s)": [2.08, 2.15, 2.15], "N20–Cu(s)": [2.29]}, "own_bonds_Å": {"Al1–C2": 1.99, "Al1–C6": 1.99, "C10–C14": 1.52, "C14–O16": 1.44, "C14–C17": 1.52, "C17–N20": 1.49, "N20–C21": 1.48, "N20–C25": 1.48}, "bader_charge_e": -0.04, "bader_charges_e": {"Al1": 1.92, "C2": -0.7, "C6": -0.69, "C10": 0.02, "C14": 0.48, "O16": -1.09, "C17": 0.3, "N20": -0.93, "C21": 0.29, "C25": 0.29}, "work_function_eV": {"clean": 5.04, "with_it": 4.12}, "d_band_centre_of_the_bonded_atoms_when_clean_eV": -2.45, "largest_move_of_a_slab_atom_Å": 0.24, "wavenumbers_cm-1": "100i 49 59 59 64 93 99 110 115 133 138 141 150 169 173 192 223 235 273 297 317 338 413 442 449 510 524 539 568 597 630 651 703 818 828 901 906 984 1000 1039 1068 1078 1107 1145 1151 1158 1161 1214 1266 1286 1313 1347 1359 1381 1383 1385 1388 1398 1403 1415 1419 1430 1434 1438 1442 1444 2839 2860 2870 2876 2906 2914 2941 2960 2972 2977 2980 2990 2997 3002 3003 3008 3011 3021", "structure_Å": "Al1 0.00 0.00 2.15; C2 -0.64 -1.52 3.26; H3 -0.42 -1.34 4.33; H4 -0.20 -2.48 2.96; H5 -1.73 -1.62 3.15; C6 0.37 1.68 3.15; H7 -0.57 2.24 3.24; H8 0.72 1.45 4.17; H9 1.10 2.35 2.67; C10 2.86 -1.13 3.78; H11 3.50 -1.43 4.62; H12 2.06 -0.48 4.16; H13 2.40 -2.04 3.36; C14 3.68 -0.43 2.71; H15 4.52 -1.10 2.44; O16 2.89 -0.19 1.53; C17 4.25 0.90 3.20; H18 3.48 1.67 3.04; H19 4.45 0.84 4.29; N20 5.49 1.34 2.52; C21 5.75 2.74 2.94; H22 6.69 3.10 2.49; H23 5.83 2.81 4.04; H24 4.92 3.39 2.60; C25 6.63 0.52 2.99; H26 6.71 0.58 4.10; H27 7.56 0.90 2.55; H28 6.51 -0.52 2.69; Cu(s) -0.96 -0.97 -0.01; Cu(s) 1.53 -1.03 0.09; Cu(s) 0.29 1.24 -0.05; Cu(s) 4.14 -1.01 -0.02; Cu(s) 2.89 1.29 0.07; Cu(s) 5.46 1.26 0.24"}}, "notes": ["Whatever has over nine atoms other than H is in a wider cell than the rest. Each energy is taken against its own cell's clean slab.", "In RPBE the reactant lies above the free molecule at this structure, so that method's rates here mean little.", "No barrier was sought between the gas and its adsorbed state."], "run_times": ["a search for a fragment's poses with the learned potential PET-MAD (128 atoms): 1,518 s on 16 vCPUs (AMD EPYC).", "a search for a step's saddles with the learned potential PET-MAD (128 atoms): 4,046 s on 16 vCPUs (AMD EPYC).", "rev-vdW-DF2 search for a saddle and its ends in our DFT code, with the learned potential PET-MAD choosing the steps (128 atoms): 2,379 s on 16 vCPUs (Intel Xeon).", "rev-vdW-DF2 relaxation of a slab in our DFT code (100 atoms): 52 s on 16 vCPUs (AMD EPYC).", "rev-vdW-DF2 single point on a slab in our DFT code, with a search for lower electronic states, 2 runs (100 atoms): 39 to 812 s each on 16 vCPUs (AMD EPYC, Intel Xeon).", "r²SCAN+rVV10 single point on a slab in our DFT code, with a search for lower electronic states, 2 runs (100 to 128 atoms): 264 to 359 s each on 16 vCPUs (AMD EPYC).", "optB88-vdW single point on a slab in our DFT code, with a search for lower electronic states, 2 runs (100 to 128 atoms): 185 to 194 s each on 16 vCPUs (Intel Xeon).", "RPBE single point on a slab in our DFT code, with a search for lower electronic states, 2 runs (100 to 128 atoms): 90 to 118 s each on 16 vCPUs (AMD EPYC, Intel Xeon).", "searches for saddles and their ends with a learned potential, and not DFT (128 atoms): 28 s on one shared H100.", "a run of our DFT code that needed more memory (128 atoms): 1,939 s on 16 vCPUs (Intel Xeon).", "rev-vdW-DF2 single point on a slab in our DFT code, with a search for lower electronic states (128 atoms): 523 s on 32 vCPUs (AMD EPYC).", "rev-vdW-DF2 force constants of an adsorbate by finite differences in our DFT code, 5 runs (128 atoms): 1,652 to 4,483 s each on 16 vCPUs (AMD EPYC, Intel Xeon)."]}